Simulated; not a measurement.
{"formula": "TaBO4", "space_group": "I4_1/amd", "property": "effective masses", "method": {"name": "r²SCAN without spin–orbit coupling or phonons, as the bare bands' conductivity masses, averaged over each edge's carriers at 300 K", "program": "The DFT code and BoltzTraP2 26.3.1", "known_error": "We have no test on bands as narrow as its electrons', whose masses depend strongly on the functional, and whose real carriers often hop as small polarons, while in our tests the holes' masses of nine semiconductors were 13% off HSE06's."}, "notes": ["A carrier's mass is the harmonic mean over directions.", "The distance to the next band is the least at one k-point, among the states within 0.1 eV of the edge.", "Coordinates of k are in the reciprocal axes of the conventional cell.", "The remaining notes are on the crystal's structure and ground state.", "In a wide-gap oxide of Ti, V, Nb, Ta, Mo or W, the gap in r²SCAN is typically 0 to 15% below the measured edge of absorption, by our tests."], "values": {"electron_mass_mₑ": 4.7, "electron_masses_by_direction_mₑ": {"in the ab plane": 4.0, "along c": 7.1}, "electron_density_of_states_mass_mₑ": 11, "effective_density_of_conduction_states_at_300_K_per_cm3": 9.7e+20, "conduction_bottom_at": "near k = (0.17, 0.17, 0)", "distance_to_the_next_conduction_band_eV": 0.37, "hole_mass_mₑ": 2.0, "hole_masses_by_direction_mₑ": {"in the ab plane": 1.6, "along c": 4.6}, "hole_density_of_states_mass_mₑ": 3.3, "effective_density_of_valence_states_at_300_K_per_cm3": 1.5e+20, "valence_top_at": "near k = (0, 0, 0.2)", "distance_to_the_next_valence_band_eV": 0.4}, "structure": {"origin_choice": 2, "cell": {"a": 6.223, "c": 5.481}, "sites": [["Ta", "4a", 0, 0.75, 0.125], ["B", "4b", 0, 0.25, 0.375], ["O", "16h", 0, 0.0715, 0.1997]], "relaxed_in": "r²SCAN", "starting_structure": "a measured one from the Crystallography Open Database"}, "ground_state": {"method": "r²SCAN", "program": "dft", "energy_above_hull_meV_per_atom": 0, "magnetic_order": "none"}, "run_times": {"this_property": ["r²SCAN single point with band energies, 3 runs (12 atoms, 5×5×5 k-mesh): from 2 s (bands at 2 k-points) to 5 s (bands at 59 k-points) on 4 vCPUs, summing to 11 s.", "r²SCAN single point with band energies, 4 runs (12 atoms, 5×5×5 k-mesh): from 5 s (bands at 320 k-points) to 7 s (bands at 259 k-points) on 16 vCPUs, summing to 23 s.", "BoltzTraP2, band interpolation and Boltzmann transport (12 atoms, 5 bands, 550 irreducible k-points): 30 s on 4 vCPUs (AMD EPYC).", "Together these used 8.9 vCPU-minutes."]}}